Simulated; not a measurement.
{"formula": "Ba4B2ON4", "space_group": "Cmce", "property": "point defect", "of": {"defect": "K on Ba's site", "site": ["Ba", "8f", 0, 0.1936, 0.3065]}, "method": {"name": "r²SCAN supercell at one k-point, searched from several starting structures in PBEsol, relaxed in VASP, given its energies by single points in our DFT code, corrected for its size, and set against HSE06's band edges", "program": "VASP 6.6.1 for the supercells' structures, with our DFT code for their energies, our DFT code for the band edges and the permittivity, and pydefect 0.10.1 for the correction", "known_error": "Twenty-four acceptors' levels were 0.26 eV from measured ones on average, and mostly too deep, and localised holes were up to 0.8 eV too deep; formation energies were 0.5 eV off for Schottky and Frenkel pairs, nearly all in halides, and a like calculation of neutral oxygen vacancies was 0.8 eV off. All those tests but the oxygen vacancies' had VASP's energies for the supercells, and not our DFT code's. The cells weren't relaxed again in our DFT code, which would usually change the energies only slightly. A capture's relaxation and emission peak are more sensitive to that."}, "notes": ["Charges from +1 to −1 were calculated, in a supercell of 66 atoms whose images lie 10.3 Å apart. There, at one mean-value k-point, away from Γ, VASP relaxed eleven defect structures with PBEsol, and then, with r²SCAN, the best at each charge that the defect held. A relaxation stops, often at its first step in the second functional, once it is predicted to gain under 4 meV more in the first or 8 meV in the second, and that gain is counted. One that runs out of steps may have up to 50 meV left. The size correction (after Kumagai and Oba) uses a static permittivity of 16.3 to 18.0 by axis. Of two sites it is on the one that is lowest at a charge of −1, by 0.01 eV in PBEsol. Its other charges were started only there, and on another site its levels may differ.", "The remaining notes are on the crystal's structure and ground state.", "The gap in r²SCAN is typically 20 to 30% too narrow, by our tests."], "caution": "Some of these results are doubtful; see the notes after them.", "structure": {"cell": {"a": 15.813, "b": 7.295, "c": 7.323}, "sites": [["Ba", "8d", 0.1741, 0, 0], ["Ba", "8f", 0, 0.1936, 0.3065], ["B", "8d", 0.3623, 0, 0], ["O", "4a", 0, 0, 0], ["N", "16g", 0.1342, 0.13, 0.6289]], "relaxed_in": "r²SCAN", "starting_structure": "a measured one from the Crystallography Open Database"}, "values": {"host_band_gap_eV": 4.0, "stable_charges": [0, -1], "further_charges_may_be_stable": true, "transition_levels": [{"charges": "0/-1", "above_valence_band_eV": 0.59, "below_conduction_band_eV": 3.42, "kind": "hole localised at the defect"}], "formation_energy_with_fermi_level_at_valence_band_top_eV": {"0": 2.19, "-1": 2.78}, "formation_energy_with_fermi_level_in_mid_gap_eV": 0.78, "growth_for_these_energies": {"favours_the_defect": "most", "chemical_potentials_from_elements_at_0_K_eV": {"K": -0.06, "Ba": -1.01}, "in_equilibrium_with": ["N₂ gas at 1000 K and 1 bar", "solid BaO from the Materials Project", "solid KBa₄B₃N₆ from OQMD", "solid BaBON (structure by analogy)"]}, "unpaired_electrons": {"0": 1, "-1": 0}, "capture_of_a_carrier": {"charge_before": 0, "captures": "electron", "zero_phonon_line_eV": 3.41, "relaxation_energy_eV": 0.57, "mean_phonon_energy_meV": 44, "huang_rhys_factor": 13.2, "classical_barrier_to_nonradiative_capture_eV": 3.51, "emission_peak_if_radiative_eV": 2.84, "emission_width_at_300_K_eV": 0.45}}, "ground_state": {"method": "r²SCAN", "program": "our DFT code", "energy_above_hull_meV_per_atom": 0, "magnetic_order": "none"}, "notes_on_the_results": {"notes": ["Aligned by the mean electrostatic potential, HSE06's valence-band top lies 0.53 eV below r²SCAN's, and its conduction-band bottom 0.27 eV above r²SCAN's, whose gap is 3.20 eV with the supercell's settings. Unless it is said below, a deep level stays put while those edges move, so its depth changes by that edge's shift.", "The formation energies and levels are from single points in our DFT code with r²SCAN, at the same k-point, on the structures that VASP relaxed: the perfect cell's and the defect's at charges of +1, 0 and −1, and also as the trapped hole distorts it. The elements' energies are our DFT code's too, as the chemical potentials are. The structures, the spins, the orbitals that decide which states count and the relaxation that follows a capture are VASP's. So are r²SCAN's own gap and band edges above, and the energy by which the perfect crystal traps a carrier, which therefore compares only roughly with the energies here.", "At the level (0/−1) the hole is localised on and around one N (one with 1 B, 5 Ba and 1 K neighbours). Its energy is taken from the orbital that it empties, in the distorted cell with that orbital filled, since r²SCAN would spread it out, and moves with the valence-band top from r²SCAN to HSE06. It isn't known whether the defect can turn positive, since no starting structure put a second hole into the first one's distortion.", "At a charge of −1, it has 2 O at 2.69 Å, 6 N at 2.93 to 3.28 Å and 2 B at 2.97 Å, where Ba had 2 O at 2.65 Å, 6 N at 2.80 to 3.21 Å and 2 B at 2.96 Å. At a charge of 0 the defect has the localised hole. 40% of its orbital is on one N, with 40% on another N nearby. The first N's bond to B, of 1.34 Å, shortens by 0.01 Å, its 5 bonds to Ba, of 2.81 to 3.25 Å, lengthen by between 0.03 and 0.10 Å, and its bond to K, of 3.26 Å, lengthens by 0.06 Å.", "At a charge of 0 the defect can capture an electron from the conduction-band bottom, which frees 3.41 eV. The atoms then move, by 3.0 amu^½ Å in mass-weighted distance, and give 0.57 eV to phonons, so the emission peaks at 2.84 eV. Of that relaxation, 0.29 eV is the correction for the cell's size, mostly for the ions' polarisation beyond it. The motion and its forces are only those within the cell. By the forces that set off that motion, the phonons' mean energy is 44 meV, and so the Huang–Rhys factor is 13. That makes the band 0.37 eV wide at half its height in the cold, and 0.45 eV at 300 K. The two states' parabolas cross 3.5 eV up, which is the classical barrier to capture without light. Any error in HSE06's gap passes into these energies. Stiff modes rule the phonons' mean energy, so the Huang–Rhys factor is a lower bound. The electron is taken from its band's edge, though by this method it first traps itself in this crystal, by at least 0.18 eV, which would lower the zero-phonon line by as much. In our tests in GaN, this method's emission peaks were 0.15 to 0.9 eV too low.", "By this method a hole also traps itself in the perfect crystal, by 0.25 eV, so no more than the rest of its depth binds it to the defect.", "With the Fermi level at the valence-band top, the formation energy is 3.93 eV at a charge of +1. By these runs that charge is never stable, and in a larger cell the defect may not keep it.", "N₂ and O₂ are taken as no richer than at 1000 K and 1 bar, and all else is at 0 K. With the Fermi level less than 1.23 eV below the conduction-band bottom its energy is below zero, so it would form until it had pushed the Fermi level back.", "Only the nearest neighbours are listed, so longer bonds may be left out. HSE06 often makes so wide a gap too narrow, by a few tenths of an eV or, in the widest, by over 2 eV, so levels may lie further from one edge or both than is given, and one just inside the true gap may be missed. The edges' error also passes into the formation energies of charged states, and of those with a shallow or localised carrier."]}, "run_times": {"this_property": ["Our DFT code, r²SCAN single point (22 atoms, 36 k-points): 8 s on 4 vCPUs (AMD EPYC).", "Our DFT code, HSE06 single point with band energies, 2 runs (22 atoms, 3×3×3 k-mesh): 55 s (bands at 1 k-point) and 2.9 min (bands at 2 k-points) on 16 vCPUs.", "Our DFT code, r²SCAN single point with band energies (22 atoms, 48 k-points, bands at 4 k-points): 15 s on 4 vCPUs (AMD EPYC).", "Our DFT code, r²SCAN DFPT Γ-point phonons, permittivity and Born charges with their ground state (22 atoms, 36 k-points, further k-points of its own for the field's response): 55 s on 16 vCPUs (AMD EPYC).", "pydefect, finite-size charge corrections, 18 runs: 2 to 4 s each on 4 vCPUs (AMD EPYC), summing to 50 s.", "Our DFT code, r²SCAN single point, 5 runs (66 atoms, 1 k-point): from 30 s to 86 s (spin-polarised) on 4 vCPUs (Intel Xeon), summing to 3.7 min.", "Our DFT code, r²SCAN single point with band energies (22 atoms, 48 k-points, bands at 13 k-points): 36 s on 4 vCPUs (Intel Xeon).", "Its runs, timed or not, include those on the perfect crystal, and any on an element, but not those behind its hull of competing phases."]}}